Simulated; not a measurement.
{"formula": "CaFe2O4", "space_group": "I4_1/amd", "property": "effective masses", "method": {"name": "r²SCAN+U without spin–orbit coupling or phonons, as the bare bands' conductivity masses, averaged over each edge's carriers at 300 K", "program": "The DFT code and BoltzTraP2 26.3.1"}, "notes": ["A carrier's mass is the harmonic mean over directions.", "The distance to the next band is the least at one k-point, among the states within 0.1 eV of the edge.", "The moments are held in their order, which a real crystal may have lost at 300 K. Another order, even of nearly the same energy, can halve or double a heavy mass.", "Values are capped at 50 mₑ. A heavier mass is only rough, and the interpolation's noise can make it far too light.", "These masses can depend strongly on the U, and with the same U two codes differed by a quarter in one of our tests. Real carriers in such a crystal may hop as small polarons, which are left out.", "The remaining notes are on the crystal's structure and ground state.", "In our tests on oxides, the gap in r²SCAN with a U missed measured ones by 0.5 eV on average, and was about as often too wide as too narrow.", "r²SCAN+U can choose the wrong magnetic order, or give one to a crystal that really has none."], "caution": "Some of these results are doubtful; see the notes after them.", "values": {"electron_mass_mₑ": 15, "electron_masses_by_direction_mₑ": {"in the ab plane": "over 50", "along c": 6.0}, "electron_density_of_states_mass_mₑ": 18, "effective_density_of_conduction_states_at_300_K_per_cm3": 1.9e+21, "distance_to_the_next_conduction_band_of_its_spin_eV": 0.0, "hole_mass_mₑ": 7.5, "hole_masses_by_direction_mₑ": {"in the ab plane": 6.1, "along c": 14}, "hole_density_of_states_mass_mₑ": 12, "effective_density_of_valence_states_at_300_K_per_cm3": 1e+21, "distance_to_the_next_valence_band_of_its_spin_eV": 0.0}, "structure": {"origin_choice": 2, "cell": {"a": 6.252, "c": 8.735}, "sites": [["Ca", "4a", 0, 0.75, 0.125], ["Fe", "8d", 0, 0, 0.5], ["O", "16h", 0, 0.0373, 0.2667]], "relaxed_in": "r²SCAN+U (U = 2.5 eV on Fe)", "starting_structure": "a calculated one from the Materials Project"}, "ground_state": {"method": "r²SCAN+U", "program": "dft", "energy_above_hull_meV_per_atom": 84, "magnetic_order": "antiferromagnetic"}, "notes_on_the_results": {"notes": ["Electrons: 58 mₑ in the ab plane and 5.99 along c, with a harmonic mean of 14.9. Their density-of-states mass, with all bands and valleys, is 18.2 mₑ. At the edge's own wavevector, the next band of its spin lies 0.09 eV higher. Among the states within 0.1 eV of the edge, that vertical distance falls to zero.", "The magnetic cell is twice as large as the crystal's primitive cell. That folds the bands, so the next band can be the same one, brought from another wavevector.", "The remaining notes are on the crystal's structure and ground state.", "The crystal's relaxation began in space group P-1 with 14 atoms in the primitive cell, and ended within 0.03 Å of the higher symmetry of space group I4_1/amd.", "The crystal lies 84 meV per atom above another structure of this formula, one from the Materials Project in space group Pnma."], "on_the_method": {"known_error": "We have no test on magnets or on bands as narrow as its electrons' and holes', whose masses depend strongly on the functional and the U, and whose real carriers often hop as small polarons."}}, "run_times": {"this_property": ["r²SCAN+U single point with band energies, 6 runs (28 atoms, 108 k-points, spin-polarised): from 35 s (bands at 1 k-point) to 6.0 min (bands at 320 k-points) on 16 vCPUs (Intel Xeon), summing to 23 min.", "BoltzTraP2, band interpolation and Boltzmann transport (28 atoms, 40 bands, 563 irreducible k-points): 17 s on 4 vCPUs (Intel Xeon).", "Together these used 6.0 vCPU-hours."]}}